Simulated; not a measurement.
{"formula": "Ba5Mn3O12F", "space_group": "P6_3/m", "property": "effective masses", "method": {"name": "r²SCAN+U without spin–orbit coupling or phonons, as the bare bands' conductivity masses, averaged over each edge's carriers at 300 K", "program": "The DFT code and BoltzTraP2 26.3.1"}, "notes": ["A carrier's mass is the harmonic mean over directions.", "The distance to the next band is the least at one k-point, among the states within 0.1 eV of the edge.", "The masses are averaged over magnetic domains.", "A density-of-states mass is that of one band with both spins which would hold as many carriers.", "The moments are held in their order, which a real crystal may have lost at 300 K. Another order, even of nearly the same energy, can halve or double a heavy mass.", "These masses can depend strongly on the U, and with the same U two codes differed by a quarter in one of our tests. Real carriers in such a crystal may hop as small polarons, which are left out.", "The remaining notes are on the crystal's structure and ground state.", "In our tests on oxides, the gap in r²SCAN with a U missed measured ones by 0.5 eV on average, and was about as often too wide as too narrow.", "r²SCAN+U can choose the wrong magnetic order, or give one to a crystal that really has none."], "caution": "Some of these results are doubtful; see the notes after them.", "values": {"electron_mass_mₑ": 13, "electron_masses_by_direction_mₑ": {"in the ab plane": 19, "along c": 8.3}, "electron_density_of_states_mass_mₑ": 5.1, "effective_density_of_conduction_states_at_300_K_per_cm3": 2.9e+20, "conduction_bottom_at": "Γ", "distance_to_the_next_conduction_band_of_its_spin_eV": 0.0, "distance_to_the_conduction_bottom_of_the_other_spin_eV": 0.06, "hole_mass_mₑ": 9.4, "hole_masses_by_direction_mₑ": {"in the ab plane": 19, "along c": 4.7}, "hole_density_of_states_mass_mₑ": 6.2, "effective_density_of_valence_states_at_300_K_per_cm3": 3.9e+20, "valence_top_at": "Γ", "distance_to_the_next_valence_band_of_its_spin_eV": 0.0, "distance_to_the_valence_top_of_the_other_spin_eV": 0.03}, "structure": {"cell": {"a": 10.369, "c": 7.874}, "sites": [["Ba", "4f", "1/3", "2/3", 0.0013], ["Ba", "6h", 0.2566, 0.0166, 0.25], ["Mn", "6h", 0.0335, 0.6325, 0.25], ["O", "6h", 0.1248, 0.5351, 0.25], ["O", "6h", 0.4811, 0.3276, 0.25], ["O", "12i", 0.0919, 0.7449, 0.0781], ["F", "2a", 0, 0, 0.25]], "relaxed_in": "r²SCAN+U (U = 1.7 eV on Mn)", "starting_structure": "a calculated one from the Materials Project"}, "ground_state": {"method": "r²SCAN+U", "program": "dft", "energy_above_hull_meV_per_atom": 0, "magnetic_order": "ferrimagnetic", "kind_of_order_is_decided_in_this_method": false}, "notes_on_the_results": {"notes": ["The remaining notes are on the crystal's structure and ground state.", "The magnetic order is undecided, since the lowest states are too close to rank with confidence."], "on_the_method": {"known_error": "We have no test on magnets or on bands as narrow as its electrons' and holes', whose masses depend strongly on the functional and the U, and whose real carriers often hop as small polarons."}}, "run_times": {"this_property": ["r²SCAN+U single point with band energies, 6 runs (42 atoms, 80 k-points, spin-polarised): from 2.0 min (bands at 40 k-points) to 6.5 min (bands at 160 k-points) on 16 vCPUs (AMD EPYC), summing to 30 min.", "BoltzTraP2, band interpolation and Boltzmann transport (42 atoms, 30 bands, 171 irreducible k-points): 5 s on 4 vCPUs (AMD EPYC).", "Together these used 7.9 vCPU-hours."]}}